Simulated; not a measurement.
{"property": "how strain changes a hop's barrier", "host": "fcc Al", "formula": "Al", "defect": "Cu on a site of Al paired with a vacancy of Al", "symbol": "Cu_Al–v_Al", "method": "Plane-wave PAW DFT, in a supercell of 108 sites with 6×6×6 k-points, Methfessel–Paxton smearing of 0.2 eV and the defect's own symmetry, at 0 K and without vibrations, dispersion or spin–orbit coupling. The starts are the lowest form and the highest saddle of the lowest path for long-range travel that a search with elastic bands had found in r²SCAN, without strain and with an older build. That path keeps the vacancy within 4.0 Å of the guest. PBEsol relaxed the atoms to 0.005 eV/Å without strain, and to 0.01 at each strain of the series. The saddle, to twice those forces, came from a minimum-mode search on 2×2×2 k-points that tested its curvature and order once but not its ends, and was mostly followed by relaxations across that mode and our own Newton steps along it. r²SCAN and RPBE each moved the atoms again, without strain. Each method has its own lattice and elastic constants, and its cutoff's middle is 390 eV in PBEsol, 450 eV in r²SCAN and 390 eV in RPBE. Each relaxed cell was searched for lower electronic states of that symmetry. A strained one starts from the unstrained structure and magnetic order, so another form may come lower under strain. Dipoles come from the stress less the perfect supercell's, averaged over the defect's own symmetry.", "known_error": "This kind missed its check against measurements. The main methods missed five measured migration volumes, all small and four of them in metals, by 93% of their mean size on average, and one in its sign. PBEsol came within 15% on average of ten activation volumes of diffusion in Cu, Ag, Au and Al, but those are mostly the vacancy's formation. Five interstitials' anisotropies at rest in bcc metals came within 4% on average, though four were measured only as one range. No compound or saddle's anisotropy was checked. The k-mesh suits the barrier and the migration volume, in which its error mostly cancels, but is coarse for each state's own relaxation volume and dipole. ", "definitions": "Strain and stress are positive in tension. The conventional cell's a lies along x and its b in the plane of x and y, and tensors are listed as xx, yy, zz, yz, xz and xy. The elastic dipole is minus the formation energy's slope in the strain, with the atoms' chemical potentials fixed. The relaxation volume is that energy's slope in the pressure, where 1 Å³ is 6.24 meV/GPa. It's the crystal's change of volume at a fixed number of sites. An atom's listed neighbours are only its nearest, and may leave out bonds that are over about a tenth longer. So these volumes and the series leave out the new site that a vacancy's atom may take elsewhere, which its formation volume and enthalpy would include. The barrier is the saddle's energy over the lowest form's, which needn't lie beside it, and leaves out the defect's formation. The migration dipole is the saddle's less the mean over the lowest form's orientations, and a positive migration volume means that pressure raises the barrier. Under biaxial strain the crystal is a film on the named plane with a free face, and under uniaxial stress a bar along the named direction with free sides, both by linear elasticity. Slopes are for the printed orientation under each equivalent plane or direction. The series takes at each sign the one that lowers the energy most, as if the defect could turn, and does so for the form and the saddle separately, so it gives the easiest copy of this hop, which needn't be enough for long-range travel. The barrier's slopes hold only while a strain splits the lowest form's orientations by less than kT.", "notes": ["Another saddle on the path lay within 0.15 eV of this one, and could become the highest under strain.", "Another form lay within 0.15 eV of the lowest, and could fall below it under strain."], "host_crystal": {"space_group": "Fm-3m", "a_b_c_Å": {"PBEsol": [4.015, 4.015, 4.015], "r²SCAN": [3.994, 3.994, 3.994], "RPBE": [4.065, 4.065, 4.065]}, "volume_per_atom_Å3": {"PBEsol": 16.18, "r²SCAN": 15.93, "RPBE": 16.8}, "bulk_modulus_GPa": {"PBEsol": 82, "r²SCAN": 92, "RPBE": 76}, "elastic_constants_in_PBEsol_GPa": {"C11": 118, "C12": 64, "C44": 36}}, "lowest_form": {"structure_in_PBEsol": {"point_group_within_0.04_Å": "mm2", "in_words": "One Cu has 11 Al at 2.73 to 2.80 Å, and lies on a site of Al, which in the perfect crystal has 12 neighbours at a mean 2.84 Å. A site of Al, which in the perfect crystal has 12 neighbours at a mean 2.84 Å, is empty, with 11 Al at 2.71 to 2.82 Å and 1 Cu at 2.91 Å from its middle.", "nearest_atoms_Å": ["Cu -1.03 -1.03 0.00", "Al 0.99 -0.93 1.88", "Al -0.93 0.99 1.88", "Al 0.99 -0.93 -1.88", "Al -0.93 0.99 -1.88", "Al -2.96 -2.96 0.00", "Al -2.95 -0.98 1.97", "Al -0.98 -2.95 1.97", "Al -2.95 -0.98 -1.97", "Al -0.98 -2.95 -1.97", "Al 1.02 3.00 1.96", "Al 3.00 1.02 1.96", "Al 1.02 3.00 -1.96", "Al 3.00 1.02 -1.96", "Al 3.01 3.01 0.00", "Al -2.97 1.00 0.00", "Al 1.00 -2.97 0.00", "Al -0.95 3.04 0.00", "Al 3.04 -0.95 0.00"]}, "Bader_charges_and_volumes_in_PBEsol": "Cu -0.87 e and 18.3 Å³", "elastic_dipole_eV": {"PBEsol": [-5.3, -5.3, -7.1, 0.0, 0.0, 0.1], "r²SCAN": [-5.1, -5.1, -6.8, 0.0, 0.0, 0.2], "RPBE": [-4.5, -4.5, -5.9, 0.0, 0.0, 0.1]}, "relaxation_volume_Å3": {"PBEsol": -11.6, "r²SCAN": -9.9, "RPBE": -10.6}}, "saddle": {"structure_in_PBEsol": {"point_group_within_0.04_Å": "mmm", "in_words": "One Cu lies between the sites, with 4 Al at 2.48 Å. A site of Al, which in the perfect crystal has 12 neighbours at a mean 2.84 Å, is empty, with 11 Al at 2.69 to 2.86 Å from its middle. A second has the same distances.", "nearest_atoms_Å": ["Cu 0.00 0.00 0.00", "Al 0.98 -0.98 2.06", "Al -0.98 0.98 2.06", "Al 0.98 -0.98 -2.06", "Al -0.98 0.98 -2.06", "Al -2.89 0.91 0.00", "Al -0.91 2.89 0.00", "Al 2.89 -0.91 0.00", "Al 0.91 -2.89 0.00", "Al 2.98 2.98 0.00", "Al -2.98 -2.98 0.00", "Al -2.98 -1.02 2.00", "Al 1.02 2.98 2.00", "Al 2.98 1.02 2.00", "Al -1.02 -2.98 2.00", "Al -2.98 -1.02 -2.00", "Al 1.02 2.98 -2.00", "Al 2.98 1.02 -2.00", "Al -1.02 -2.98 -2.00"]}, "Bader_charges_and_volumes_in_PBEsol": "Cu -1.07 e and 21.1 Å³"}, "hop": {"largest_moves_between_its_ends": "Cu by (2.1, 2.1, 0.0) Å", "barrier_eV": {"PBEsol": 0.58, "r²SCAN": 0.65, "RPBE": 0.5}, "migration_dipole_eV": {"PBEsol": [1.3, 1.3, 4.0, 0.0, 0.0, 1.3], "r²SCAN": [1.5, 1.5, 4.8, 0.0, 0.0, 1.7], "RPBE": [1.2, 1.2, 3.8, 0.0, 0.0, 1.0]}, "migration_volume_Å3": {"PBEsol": 4.3, "r²SCAN": 4.6, "RPBE": 4.4}, "slopes_of_the_barrier": {"meV_per_%_of_biaxial_strain": {"(1 1 1), (1 1 -1)": {"PBEsol": -8, "r²SCAN": -10, "RPBE": -9}, "(1 -1 -1), (1 -1 1)": {"PBEsol": -41, "r²SCAN": -52, "RPBE": -36}}, "meV_per_%_of_strain_under_uniaxial_stress": {"[1 0 0], [0 1 0]": {"PBEsol": 6, "r²SCAN": 6, "RPBE": 5}, "[0 0 1]": {"PBEsol": -32, "r²SCAN": -39, "RPBE": -29}}}, "classical_rates_with_an_assumed_prefactor_of_1e13_per_s": {"at_400_°C": {"log10_of_hops_per_s": {"PBEsol": 8.6, "r²SCAN": 8.1, "RPBE": 9.2}, "factor_at_1_GPa_of_pressure": {"PBEsol": 0.63, "r²SCAN": 0.61, "RPBE": 0.62}, "range_of_the_methods_in_decades": 1.1}}}, "agreement_of_the_methods": "Each of the defect's volumes and slopes has 3 methods. Of the 6 that aren't close to zero, they agree on every sign, and their range is a median 21% of the largest size.", "series_in_PBEsol": {"hydrostatic_pressure": {"volume_change_%": [-1.5, 0.0, 1.5], "pressure_GPa": [1.28, 0.0, -1.19], "lowest_form": {"mean_distance_from_Cu_to_its_11_nearest_Al_Å": [2.749, 2.763, 2.777], "mean_distance_from_an_empty_site_of_Al_to_its_neighbours_Å": [2.763, 2.777, 2.791]}, "saddle": {"mean_distance_from_Cu_to_its_4_nearest_Al_Å": [2.47, 2.48, 2.49], "mean_distance_from_an_empty_site_of_Al_to_its_neighbours_less_any_that_has_left_its_site_Å": [2.79, 2.805, 2.819]}, "barrier_eV": [0.618, 0.584, 0.552]}, "biaxial_strain_on_(1 1 1)_unless_another_is_named": {"strain_%": [-2.0, -1.0, 0.0, 1.0, 2.0], "stress_GPa": [-3.16, -1.48, 0.0, 1.28, 2.36], "volume_change_per_unit_strain": 1.12, "lowest_form": {"plane": ["(1 1 1)", "(1 1 1)", null, "(1 -1 -1)", "(1 -1 -1)"], "mean_distance_from_Cu_to_its_11_nearest_Al_Å": [2.742, 2.752, 2.763, 2.772, 2.78], "mean_distance_from_an_empty_site_of_Al_to_its_neighbours_Å": [2.755, 2.766, 2.777, 2.789, 2.8]}, "saddle": {"plane": ["(1 1 1)", "(1 1 1)", null, "(1 -1 -1)", "(1 -1 -1)"], "mean_distance_from_Cu_to_its_4_nearest_Al_Å": [2.463, 2.471, 2.48, 2.486, 2.492], "mean_distance_from_an_empty_site_of_Al_to_its_neighbours_less_any_that_has_left_its_site_Å": [2.782, 2.793, 2.805, 2.814, 2.824]}, "barrier_eV": [0.601, 0.593, 0.584, 0.547, 0.517]}, "uniaxial_stress_along_[1 0 0]_unless_another_is_named": {"strain_%": [-1.0, 0.0, 1.0], "stress_GPa": [-0.74, 0.0, 0.73], "volume_change_per_unit_strain": 0.3, "lowest_form": {"direction": ["[0 0 1]", null, "[1 0 0]"], "mean_distance_from_Cu_to_its_11_nearest_Al_Å": [2.758, 2.763, 2.764], "mean_distance_from_an_empty_site_of_Al_to_its_neighbours_Å": [2.773, 2.777, 2.779]}, "saddle": {"direction": ["[1 0 0]", null, "[0 0 1]"], "mean_distance_from_Cu_to_its_4_nearest_Al_Å": [2.482, 2.48, 2.491], "mean_distance_from_an_empty_site_of_Al_to_its_neighbours_less_any_that_has_left_its_site_Å": [2.802, 2.805, 2.807]}, "barrier_eV": [0.594, 0.584, 0.563]}}, "run_times": ["PBEsol relaxation and search for lower states of the perfect supercell, in the DFT code (108 atoms): 37 s on 16 vCPUs (AMD EPYC).", "PBEsol relaxation and search for lower states, in the DFT code, in which at least one calculation stopped for want of memory (107 atoms): 208 s on 16 vCPUs (AMD EPYC).", "PBEsol relaxation and search for lower states, in the DFT code (107 atoms): 131 s on 32 vCPUs (AMD EPYC).", "PBEsol relaxations and searches for lower states under strain of the perfect supercell, in the DFT code, 5 runs (108 atoms): 57 to 175 s each on 16 vCPUs (AMD EPYC).", "PBEsol relaxations and searches for lower states under strain, in the DFT code, in which at least one calculation stopped for want of memory, 3 runs (107 atoms): 203 to 424 s each on 16 vCPUs (AMD EPYC, Intel Xeon).", "PBEsol relaxations and searches for lower states under strain, in the DFT code, 3 runs (107 atoms): 321 to 1,273 s each on 32 vCPUs (AMD EPYC, Intel Xeon).", "PBEsol saddle search, in the DFT code (107 atoms): 201 s on 16 vCPUs (Intel Xeon).", "PBEsol saddle search and search for lower states, in the DFT code (107 atoms): 160 s on 16 vCPUs (AMD EPYC).", "PBEsol saddle searches and searches for lower states under strain, in the DFT code, 2 runs (107 atoms): 265 to 423 s each on 16 vCPUs (AMD EPYC).", "PBEsol saddle searches and searches for lower states under strain, in the DFT code, in which at least one calculation stopped for want of memory (107 atoms): 1,100 s on 16 vCPUs (Intel Xeon).", "PBEsol saddle searches and searches for lower states under strain, in the DFT code (107 atoms): 870 s on 32 vCPUs (Intel Xeon).", "r²SCAN relaxation and search for lower states of the perfect supercell, in the DFT code (108 atoms): 38 s on 16 vCPUs (AMD EPYC).", "r²SCAN relaxation and search for lower states, in the DFT code (107 atoms): 604 s on 16 vCPUs (Intel Xeon).", "r²SCAN saddle search and search for lower states, in the DFT code (107 atoms): 400 s on 16 vCPUs (Intel Xeon).", "RPBE relaxation and search for lower states of the perfect supercell, in the DFT code (108 atoms): 37 s on 16 vCPUs (AMD EPYC).", "RPBE relaxation and search for lower states, in the DFT code (107 atoms): 201 s on 16 vCPUs (AMD EPYC).", "RPBE saddle search and search for lower states, in the DFT code (107 atoms): 207 s on 16 vCPUs (AMD EPYC)."]}